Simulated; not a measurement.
{"material": "Ca₂In on 4H-SiC(0001)", "family": "contacts to silicon carbide", "design": {"semiconductor": "4H-SiC", "face": "(0001)", "contact": "Ca2In"}, "name": "Ca₂In on 4H-SiC(0001)", "semiconductor": "4H-SiC", "semiconductor_face": "(0001)", "contact": "Ca2In", "contact_structure": "relaxed from COD 7222694", "contact_space_group": "Pnma", "spin": "none, so any magnetic order is left out", "terminating_element": null, "segregated_element": null, "method": "Periodic cells of alternating semiconductor and contact, each with two interfaces and its own orientation of the contact, which takes the strain. The learned potential PET-MAD chose each cell's endings and arrangement. Our DFT code then relaxed all but the semiconductor's middle in r²SCAN (PAW, 480 eV). A barrier joins r²SCAN's Fermi level to the bulk's HSE06 band edges through the electrostatic potential in that middle, with spin–orbit coupling in the valence edge. It is the named face's, and the interface energy is the mean of that face's and the opposite one's. The interface energy is against the bulk semiconductor and the strained contact, whose strain energy is the learned potential's, at the chemical potentials given, which are in the middle of any range that is left free, and against the pure element for any added atoms. That with no reservoir has each cell at the potentials that favour it least, of those that the two crystals allow. A relaxation has settled once its forces are under 0.12 eV/Å and the next step promises under 0.03 eV, or once they are under 0.35 eV/Å and two steps have gained under 0.03 eV.", "check_against_measurements": {"summary": "This method failed its comparison with measurements on such contacts. Against 8 published barriers of cleanly laid or reacted contacts on bare 6H-SiC, it was 0.39 eV off (root mean square), and 0.18 eV too high on average. Seven more, on oxygen-covered 3C-SiC, were 0.71 eV too low. Over all 15, the difference between two contacts was 0.51 eV off, which is worse than the 0.41 eV of predicting none, and had the right sign in only 12 of 23 pairs that differ by 0.2 eV or more. Most compounds, and interface energies, are unchecked. The calculated gaps are 0.11 to 0.14 eV under the measured ones in Hara's thesis (Kyoto University). So these values are this method's, and aren't known to be a real contact's.", "properties": {}}, "notes": ["on this polar face the barrier is rough, as the potential's slope in the semiconductor's middle is followed in a straight line to the face", "every interface is clean and at 0 K; the search lets the outer 3 to 4 Å of each crystal mix, which for a reactive metal can take up most or all of the contact, as that may be only 11 Å thick", "the search is short and can miss the lowest arrangement, and the barriers have no image lowering or band bending", "the k-mesh is shifted to leave out the zone's centre, so states at a band's very edge aren't sampled; a negative barrier means that the Fermi level lies in the band, and its size is rough", "VASP supplied the band edges' small steps from the k-mesh to the true extrema, and the spin–orbit shift", "the search could add or remove outer atoms, so the element that meets the contact needn't be the one that usually ends this face"], "electron_barrier_eV": 1.08, "hole_barrier_eV": 2.05, "hse06_band_gap_eV": 3.14, "interface_energy_J_per_m2": 1.35, "interface_energy_with_no_reservoir_J_per_m2": 1.47, "values_are": "means over the cells", "cells_without_a_result": 0, "barrier_standard_error_eV": 0.24, "barrier_standard_error_is": "from these cells' scatter", "chemical_potentials_against_the_elements_eV": {"Si": -0.36, "C": -0.36, "Ca": -0.35, "In": -0.7}, "cells": [{"contact_face": "(101)", "contact_strains_percent": [0.2, -0.8], "area_angstrom2": 65.5, "formula": "C72Ca18In7Si72", "electron_barrier_eV": 1.33, "hole_barrier_eV": 1.81, "interface_energy_J_per_m2": 1.38, "rough_electron_barrier_at_the_opposite_face_eV": 2.21, "k_mesh": [6, 2, 1], "largest_force_eV_per_angstrom": 0.052, "relaxation_settled": true, "thickest_mixed_layer_angstrom": 0.0, "contact_atoms": 25, "contact_atoms_over_3.6_angstrom_from_the_semiconductors": 13, "structure_from_the_learned_potential": {"lattice_angstrom": [[0.0, 5.327, 0.0], [-12.303, 0.0, 0.0], [-1.211, -1.027, 34.743]], "species": ["In", "Ca", "Ca", "Ca", "Ca", "Ca", "Ca", "C", "C", "C", "C", "C", "C", "C", "C", "Si", "Si", "Si", "Si", "Si", "Si", "Si", "Si", "C", "C", "C", "C", "C", "C", "C", "C", "Si", "Si", "Si", "Si", "Si", "Si", "Si", "Si", "C", "C", "C", "C", "C", "C", "C", "C", "Si", "Si", "Si", "Si", "Si", "Si", "Si", "Si", "C", "C", "C", "C", "C", "C", "C", "C", "Si", "Si", "Si", "Si", "Si", "Si", "Si", "Si", "C", "C", "C", "C", "C", "C", "C", "C", "Si", "Si", "Si", "Si", "Si", "Si", "Si", "Si", "C", "C", "C", "C", "C", "C", "C", "C", "Si", "Si", "Si", "Si", "Si", "Si", "Si", "Si", "C", "C", "C", "C", "C", "C", "C", "C", "Si", "Si", "Si", "Si", "Si", "Si", "Si", "Si", "C", "C", "C", "C", "C", "C", "C", "C", "Si", "Si", "Si", "Si", "Si", "Si", "Si", "Si", "C", "C", "C", "C", "C", "C", "C", "C", "Si", "Si", "Si", "Si", "Si", "Si", "Si", "Si", "In", "Ca", "In", "Ca", "Ca", "Ca", "In", "Ca", "Ca", "Ca", "In", "Ca", "Ca", "In", "Ca", "Ca", "Ca", "In"], "cartesian_positions_angstrom": [[-3.645, 1.341, -14.529], [-6.199, 1.328, -12.444], [-0.073, 3.595, -12.36], [-3.969, 3.888, -12.368], [-8.515, 3.789, -12.4], [-10.57, 0.944, -12.165], [-1.829, 0.966, -12.117], [-0.009, 5.322, -10.498], [-10.752, 2.668, -10.486], [-9.206, 5.308, -10.432], [-7.659, 2.658, -10.412], [-1.563, 2.67, -10.442], [-6.145, 0.012, -10.375], [-4.649, 2.667, -10.37], [-3.107, 5.313, -10.372], [-9.173, 1.772, -9.815], [-10.745, 4.422, -9.815], [-0.006, 1.776, -9.819], [-7.651, 4.446, -9.782], [-1.571, 4.425, -9.789], [-3.14, 1.781, -9.775], [-6.152, 1.787, -9.733], [-4.653, 4.451, -9.738], [-12.301, 1.773, -7.911], [-10.771, 4.435, -7.904], [-9.231, 1.773, -7.897], [-7.692, 4.435, -7.863], [-1.531, 4.439, -7.883], [-3.075, 1.778, -7.865], [-6.158, 1.775, -7.83], [-4.618, 4.438, -7.833], [-10.763, 0.883, -7.276], [-9.229, 3.547, -7.264], [-1.538, 0.888, -7.264], [-12.301, 3.547, -7.268], [-7.696, 0.883, -7.244], [-3.075, 3.552, -7.244], [-6.157, 3.552, -7.226], [-4.614, 0.889, -7.23], [-12.301, 3.547, -5.362], [-1.534, 0.887, -5.358], [-9.231, 3.549, -5.358], [-10.767, 0.885, -5.366], [-6.154, 3.553, -5.331], [-7.696, 0.887, -5.343], [-3.071, 3.552, -5.344], [-4.611, 0.89, -5.334], [-10.766, 4.438, -4.736], [-12.301, 1.773, -4.735], [-7.695, 4.439, -4.728], [-9.232, 1.775, -4.732], [-4.612, 4.439, -4.726], [-6.154, 1.775, -4.726], [-1.534, 4.439, -4.733], [-3.072, 1.776, -4.728], [-10.765, 4.44, -2.836], [-12.303, 1.776, -2.836], [-7.69, 4.44, -2.836], [-9.227, 1.776, -2.836], [-4.614, 4.44, -2.836], [-6.152, 1.776, -2.836], [-1.538, 4.44, -2.836], [-3.076, 1.776, -2.836], [-9.227, 5.327, -2.205], [-10.765, 2.664, -2.205], [-6.152, 5.327, -2.205], [-7.69, 2.664, -2.205], [-3.076, 5.327, -2.205], [-4.614, 2.664, -2.205], [0.0, 0.0, -2.205], [-1.538, 2.664, -2.205], [-9.227, 5.327, -0.312], [-10.765, 2.664, -0.312], [-6.152, 5.327, -0.312], [-7.69, 2.664, -0.312], [-3.076, 5.327, -0.312], [-4.614, 2.664, -0.312], [0.0, 0.0, -0.312], [-1.538, 2.664, -0.312], [-10.765, 4.44, 0.312], [-12.303, 1.776, 0.312], [-7.69, 4.44, 0.312], [-9.227, 1.776, 0.312], [-4.614, 4.44, 0.312], [-6.152, 1.776, 0.312], [-1.538, 4.44, 0.312], [-3.076, 1.776, 0.312], [-10.765, 4.44, 2.199], [-12.303, 1.776, 2.199], [-7.69, 4.44, 2.199], [-9.227, 1.776, 2.199], [-4.614, 4.44, 2.199], [-6.152, 1.776, 2.199], [-1.538, 4.44, 2.199], [-3.076, 1.776, 2.199], [-12.303, 3.552, 2.83], [-1.538, 0.888, 2.83], [-9.227, 3.552, 2.83], [-10.765, 0.888, 2.83], [-6.152, 3.552, 2.83], [-7.69, 0.888, 2.83], [-3.076, 3.552, 2.83], [-4.614, 0.888, 2.83], [-12.304, 3.554, 4.729], [-1.538, 0.887, 4.724], [-9.223, 3.554, 4.731], [-10.764, 0.889, 4.726], [-6.147, 3.552, 4.734], [-7.689, 0.886, 4.727], [-3.076, 3.553, 4.733], [-4.614, 0.891, 4.726], [-10.765, 4.442, 5.346], [-12.304, 1.775, 5.341], [-7.684, 4.439, 5.357], [-9.224, 1.776, 5.347], [-4.612, 4.449, 5.352], [-6.157, 1.772, 5.349], [-1.538, 4.443, 5.352], [-3.074, 1.772, 5.342], [-0.007, 1.775, 7.231], [-9.224, 1.776, 7.238], [-10.767, 4.442, 7.238], [-3.073, 1.77, 7.233], [-6.161, 1.774, 7.244], [-4.608, 4.457, 7.255], [-7.679, 4.442, 7.26], [-1.535, 4.448, 7.255], [-4.617, 2.667, 7.82], [-10.767, 2.658, 7.848], [-9.226, 5.328, 7.865], [-1.542, 2.666, 7.855], [-12.295, 5.335, 7.876], [-7.696, 2.666, 7.886], [-6.15, 0.008, 7.899], [-3.065, 5.333, 7.894], [-4.623, 2.675, 9.672], [-10.777, 2.636, 9.728], [-1.563, 2.666, 9.742], [-9.226, 5.318, 9.757], [-7.704, 2.671, 9.807], [-12.286, 5.332, 9.798], [-6.142, 0.012, 9.852], [-3.049, 5.33, 9.852], [-10.744, 4.378, 10.369], [-3.115, 1.817, 10.384], [-6.13, 1.833, 10.398], [-0.027, 1.808, 10.394], [-4.592, 4.404, 10.414], [-9.256, 1.747, 10.445], [-1.48, 4.408, 10.453], [-7.719, 4.451, 10.485], [-4.411, 2.82, 12.688], [-10.918, 0.546, 12.878], [-0.43, 3.171, 12.891], [-6.258, 0.171, 12.982], [-8.663, 3.064, 13.113], [-2.595, 0.249, 13.151], [-8.624, 0.269, 15.251], [-5.736, 2.84, 15.578], [-2.025, 2.855, 15.819], [-11.904, 0.131, 16.214], [-3.766, 0.201, 16.513], [-9.357, 2.882, 16.861], [-6.746, 0.189, 17.798], [-12.144, 2.882, 18.613], [-1.61, 0.22, 19.125], [-3.995, 2.939, 18.796], [-10.046, 0.216, 19.315], [-7.418, 2.826, 19.731]]}, "structure_relaxed_in_r2scan": {"lattice_angstrom": [[0.0, 5.327, 0.0], [-12.303, 0.0, 0.0], [-1.085, -1.037, 34.603]], "species": ["In", "Ca", "Ca", "Ca", "Ca", "Ca", "Ca", "C", "C", "C", "C", "C", "C", "C", "C", "Si", "Si", "Si", "Si", "Si", "Si", "Si", "Si", "C", "C", "C", "C", "C", "C", "C", "C", "Si", "Si", "Si", "Si", "Si", "Si", "Si", "Si", "C", "C", "C", "C", "C", "C", "C", "C", "Si", "Si", "Si", "Si", "Si", "Si", "Si", "Si", "C", "C", "C", "C", "C", "C", "C", "C", "Si", "Si", "Si", "Si", "Si", "Si", "Si", "Si", "C", "C", "C", "C", "C", "C", "C", "C", "Si", "Si", "Si", "Si", "Si", "Si", "Si", "Si", "C", "C", "C", "C", "C", "C", "C", "C", "Si", "Si", "Si", "Si", "Si", "Si", "Si", "Si", "C", "C", "C", "C", "C", "C", "C", "C", "Si", "Si", "Si", "Si", "Si", "Si", "Si", "Si", "C", "C", "C", "C", "C", "C", "C", "C", "Si", "Si", "Si", "Si", "Si", "Si", "Si", "Si", "C", "C", "C", "C", "C", "C", "C", "C", "Si", "Si", "Si", "Si", "Si", "Si", "Si", "Si", "In", "Ca", "In", "Ca", "Ca", "Ca", "In", "Ca", "Ca", "Ca", "In", "Ca", "Ca", "In", "Ca", "Ca", "Ca", "In"], "cartesian_positions_angstrom": [[-3.6, 1.299, -14.521], [-6.192, 1.362, -12.401], [-0.049, 3.593, -12.256], [-3.982, 3.899, -12.331], [-8.531, 3.795, -12.342], [-10.568, 0.945, -12.142], [-1.805, 0.956, -12.062], [-0.002, 5.334, -10.496], [-10.743, 2.676, -10.486], [-9.196, 5.319, -10.427], [-7.648, 2.66, -10.408], [-1.562, 2.676, -10.439], [-6.137, 0.014, -10.372], [-4.652, 2.667, -10.379], [-3.11, 5.317, -10.372], [-9.16, 1.781, -9.803], [-10.733, 4.43, -9.805], [-0.001, 1.784, -9.802], [-7.632, 4.451, -9.768], [-1.579, 4.428, -9.777], [-3.147, 1.788, -9.766], [-6.146, 1.788, -9.712], [-4.659, 4.453, -9.722], [-12.299, 1.775, -7.902], [-10.768, 4.438, -7.9], [-9.228, 1.775, -7.891], [-7.69, 4.437, -7.861], [-1.53, 4.441, -7.879], [-3.076, 1.779, -7.864], [-6.153, 1.776, -7.827], [-4.615, 4.438, -7.832], [-10.76, 0.887, -7.27], [-9.225, 3.549, -7.26], [-1.539, 0.89, -7.26], [-12.3, 3.552, -7.263], [-7.693, 0.884, -7.239], [-3.075, 3.552, -7.24], [-6.155, 3.552, -7.222], [-4.613, 0.889, -7.225], [-12.3, 3.549, -5.358], [-1.533, 0.888, -5.356], [-9.232, 3.55, -5.354], [-10.766, 0.886, -5.362], [-6.154, 3.555, -5.33], [-7.695, 0.888, -5.34], [-3.07, 3.553, -5.341], [-4.61, 0.891, -5.332], [-10.765, 4.438, -4.734], [-12.301, 1.774, -4.734], [-7.694, 4.44, -4.726], [-9.231, 1.775, -4.731], [-4.612, 4.441, -4.724], [-6.153, 1.777, -4.724], [-1.534, 4.44, -4.731], [-3.071, 1.777, -4.726], [-10.765, 4.44, -2.836], [-12.303, 1.776, -2.836], [-7.69, 4.44, -2.836], [-9.227, 1.776, -2.836], [-4.614, 4.44, -2.836], [-6.152, 1.776, -2.836], [-1.538, 4.44, -2.836], [-3.076, 1.776, -2.836], [-9.227, 5.327, -2.205], [-10.765, 2.664, -2.205], [-6.152, 5.327, -2.205], [-7.69, 2.664, -2.205], [-3.076, 5.327, -2.205], [-4.614, 2.664, -2.205], [0.0, 0.0, -2.205], [-1.538, 2.664, -2.205], [-9.227, 5.327, -0.312], [-10.765, 2.664, -0.312], [-6.152, 5.327, -0.312], [-7.69, 2.664, -0.312], [-3.076, 5.327, -0.312], [-4.614, 2.664, -0.312], [0.0, 0.0, -0.312], [-1.538, 2.664, -0.312], [-10.765, 4.44, 0.312], [-12.303, 1.776, 0.312], [-7.69, 4.44, 0.312], [-9.227, 1.776, 0.312], [-4.614, 4.44, 0.312], [-6.152, 1.776, 0.312], [-1.538, 4.44, 0.312], [-3.076, 1.776, 0.312], [-10.765, 4.44, 2.199], [-12.303, 1.776, 2.199], [-7.69, 4.44, 2.199], [-9.227, 1.776, 2.199], [-4.614, 4.44, 2.199], [-6.152, 1.776, 2.199], [-1.538, 4.44, 2.199], [-3.076, 1.776, 2.199], [-12.303, 3.552, 2.83], [-1.538, 0.888, 2.83], [-9.227, 3.552, 2.83], [-10.765, 0.888, 2.83], [-6.152, 3.552, 2.83], [-7.69, 0.888, 2.83], [-3.076, 3.552, 2.83], [-4.614, 0.888, 2.83], [-12.307, 3.552, 4.728], [-1.54, 0.884, 4.722], [-9.226, 3.551, 4.732], [-10.768, 0.887, 4.725], [-6.154, 3.55, 4.736], [-7.695, 0.883, 4.725], [-3.08, 3.551, 4.734], [-4.62, 0.89, 4.724], [-10.767, 4.439, 5.347], [-12.307, 1.773, 5.342], [-7.69, 4.44, 5.361], [-9.229, 1.773, 5.349], [-4.618, 4.448, 5.35], [-6.164, 1.769, 5.348], [-1.54, 4.44, 5.35], [-3.078, 1.768, 5.338], [-0.013, 1.77, 7.23], [-9.229, 1.769, 7.238], [-10.77, 4.435, 7.235], [-3.081, 1.765, 7.227], [-6.168, 1.766, 7.24], [-4.617, 4.454, 7.251], [-7.689, 4.44, 7.265], [-1.541, 4.44, 7.252], [-4.625, 2.664, 7.812], [-10.77, 2.65, 7.848], [-9.237, 5.323, 7.882], [-1.551, 2.658, 7.853], [-12.298, 5.328, 7.87], [-7.703, 2.661, 7.888], [-6.159, 0.002, 7.907], [-3.071, 5.327, 7.886], [-4.626, 2.673, 9.664], [-10.782, 2.623, 9.722], [-1.571, 2.652, 9.746], [-9.244, 5.304, 9.773], [-7.708, 2.658, 9.794], [-12.295, 5.32, 9.787], [-6.152, 0.007, 9.869], [-3.06, 5.326, 9.846], [-10.764, 4.356, 10.381], [-3.128, 1.812, 10.384], [-6.138, 1.835, 10.378], [-0.026, 1.794, 10.38], [-4.599, 4.402, 10.404], [-9.254, 1.74, 10.475], [-1.49, 4.4, 10.438], [-7.738, 4.428, 10.511], [-4.399, 2.82, 12.677], [-10.846, 0.604, 12.814], [-0.361, 3.212, 12.843], [-6.3, 0.167, 12.907], [-8.697, 3.104, 13.109], [-2.57, 0.259, 13.111], [-8.606, 0.308, 15.253], [-5.784, 2.856, 15.615], [-2.082, 2.893, 15.726], [-11.869, 0.182, 16.134], [-3.716, 0.231, 16.616], [-9.352, 2.922, 16.844], [-6.722, 0.227, 17.803], [-11.987, 2.903, 19.004], [-1.496, 0.234, 19.08], [-3.925, 2.913, 18.723], [-9.948, 0.239, 19.259], [-7.391, 2.892, 19.676]]}}, {"contact_face": "(100)", "contact_strains_percent": [-0.8, -7.0], "area_angstrom2": 49.2, "formula": "C54Ca17In8Si54", "electron_barrier_eV": 0.84, "hole_barrier_eV": 2.3, "interface_energy_J_per_m2": 1.32, "rough_electron_barrier_at_the_opposite_face_eV": 2.85, "k_mesh": [6, 4, 1], "largest_force_eV_per_angstrom": 0.059, "relaxation_settled": true, "thickest_mixed_layer_angstrom": 0.0, "contact_atoms": 25, "contact_atoms_over_3.6_angstrom_from_the_semiconductors": 17, "structure_from_the_learned_potential": {"lattice_angstrom": [[0.0, 5.327, 0.0], [-9.227, 0.0, 0.0], [-1.484, 1.431, 38.192]], "species": ["In", "In", "Ca", "Ca", "Ca", "Ca", "C", "C", "C", "C", "C", "C", "Si", "Si", "Si", "Si", "Si", "Si", "C", "C", "C", "C", "C", "C", "Si", "Si", "Si", "Si", "Si", "Si", "C", "C", "C", "C", "C", "C", "Si", "Si", "Si", "Si", "Si", "Si", "C", "C", "C", "C", "C", "C", "Si", "Si", "Si", "Si", "Si", "Si", "C", "C", "C", "C", "C", "C", "Si", "Si", "Si", "Si", "Si", "Si", "C", "C", "C", "C", "C", "C", "Si", "Si", "Si", "Si", "Si", "Si", "C", "C", "C", "C", "C", "C", "Si", "Si", "Si", "Si", "Si", "Si", "C", "C", "C", "C", "C", "C", "Si", "Si", "Si", "Si", "Si", "Si", "C", "C", "C", "C", "C", "C", "Si", "Si", "Si", "Si", "Si", "Si", "In", "In", "Ca", "Ca", "Ca", "Ca", "Ca", "In", "In", "Ca", "Ca", "Ca", "Ca", "In", "In", "Ca", "Ca", "Ca", "Ca"], "cartesian_positions_angstrom": [[-3.25, 1.244, -14.755], [-8.553, 3.897, -14.882], [-2.423, 3.776, -12.436], [0.032, 1.291, -12.459], [-6.502, 3.657, -12.277], [-4.566, 0.925, -12.064], [-4.622, 2.665, -10.444], [-1.515, 2.666, -10.423], [-3.073, 5.304, -10.412], [-6.156, 5.308, -10.429], [-7.715, 2.656, -10.414], [-0.013, 0.028, -10.361], [-3.031, 1.773, -9.82], [-1.513, 4.45, -9.795], [-6.197, 1.761, -9.809], [-7.732, 4.452, -9.81], [-4.609, 4.412, -9.787], [-0.008, 1.798, -9.75], [-3.077, 1.775, -7.887], [-6.152, 1.773, -7.884], [-4.617, 4.434, -7.873], [-1.541, 4.435, -7.861], [-7.69, 4.437, -7.871], [-9.23, 1.78, -7.839], [-4.613, 0.886, -7.269], [-3.076, 3.547, -7.259], [-6.156, 3.548, -7.262], [-1.542, 0.884, -7.251], [-7.689, 0.883, -7.253], [-9.227, 3.556, -7.244], [-9.227, 3.555, -5.338], [-1.54, 0.887, -5.344], [-6.152, 3.548, -5.351], [-7.688, 0.887, -5.345], [-3.077, 3.549, -5.348], [-4.613, 0.887, -5.354], [-7.688, 4.439, -4.732], [-9.228, 1.776, -4.734], [-4.615, 4.438, -4.736], [-6.151, 1.774, -4.734], [-1.54, 4.439, -4.732], [-3.077, 1.775, -4.733], [-7.69, 4.44, -2.836], [-9.227, 1.776, -2.836], [-4.614, 4.44, -2.836], [-6.152, 1.776, -2.836], [-1.538, 4.44, -2.836], [-3.076, 1.776, -2.836], [-6.152, 5.327, -2.205], [-7.69, 2.664, -2.205], [-3.076, 5.327, -2.205], [-4.614, 2.664, -2.205], [0.0, 0.0, -2.205], [-1.538, 2.664, -2.205], [-6.152, 5.327, -0.312], [-7.69, 2.664, -0.312], [-3.076, 5.327, -0.312], [-4.614, 2.664, -0.312], [0.0, 0.0, -0.312], [-1.538, 2.664, -0.312], [-7.69, 4.44, 0.312], [-9.227, 1.776, 0.312], [-4.614, 4.44, 0.312], [-6.152, 1.776, 0.312], [-1.538, 4.44, 0.312], [-3.076, 1.776, 0.312], [-7.69, 4.44, 2.199], [-9.227, 1.776, 2.199], [-4.614, 4.44, 2.199], [-6.152, 1.776, 2.199], [-1.538, 4.44, 2.199], [-3.076, 1.776, 2.199], [-9.227, 3.552, 2.83], [-1.538, 0.888, 2.83], [-6.152, 3.552, 2.83], [-7.69, 0.888, 2.83], [-3.076, 3.552, 2.83], [-4.614, 0.888, 2.83], [-9.225, 3.551, 4.731], [-1.54, 0.889, 4.731], [-6.154, 3.552, 4.731], [-7.688, 0.893, 4.731], [-3.074, 3.556, 4.731], [-4.611, 0.888, 4.731], [-7.692, 4.448, 5.345], [-9.232, 1.772, 5.346], [-4.617, 4.436, 5.346], [-6.144, 1.776, 5.346], [-1.531, 4.44, 5.347], [-3.077, 1.783, 5.347], [-7.693, 4.454, 7.246], [-6.139, 1.776, 7.248], [-0.007, 1.768, 7.247], [-4.62, 4.431, 7.248], [-1.525, 4.439, 7.248], [-3.078, 1.789, 7.25], [-7.689, 2.667, 7.819], [-3.074, 5.329, 7.822], [-6.151, 5.329, 7.872], [-1.536, 2.666, 7.874], [-4.612, 2.665, 7.899], [-9.227, 5.329, 7.898], [-7.69, 2.666, 9.671], [-3.075, 5.33, 9.676], [-6.153, 5.329, 9.795], [-1.538, 2.667, 9.796], [-9.228, 5.329, 9.873], [-4.614, 2.665, 9.875], [-6.222, 1.776, 10.409], [-4.582, 4.503, 10.411], [-3.039, 1.72, 10.414], [-9.194, 1.836, 10.411], [-7.658, 4.383, 10.415], [-1.604, 4.442, 10.416], [-7.696, 2.666, 12.72], [-3.065, 5.332, 12.737], [-4.611, 2.668, 12.784], [-9.221, 5.332, 12.837], [-6.101, 5.33, 14.191], [-1.574, 2.667, 14.269], [-7.664, 2.668, 16.002], [-4.609, 2.668, 16.046], [0.003, 5.334, 16.128], [-3.086, 5.331, 16.186], [-6.325, 5.332, 17.91], [-1.366, 2.667, 17.985], [-4.629, 2.673, 19.384], [-7.678, 2.667, 19.478], [-2.97, 5.336, 19.604], [-9.137, 5.331, 20.141], [-5.393, 5.337, 21.84], [-2.073, 2.667, 21.748], [-7.902, 2.653, 22.686]]}, "structure_relaxed_in_r2scan": {"lattice_angstrom": [[0.0, 5.327, 0.0], [-9.227, 0.0, 0.0], [-2.085, 1.443, 38.188]], "species": ["In", "In", "Ca", "Ca", "Ca", "Ca", "C", "C", "C", "C", "C", "C", "Si", "Si", "Si", "Si", "Si", "Si", "C", "C", "C", "C", "C", "C", "Si", "Si", "Si", "Si", "Si", "Si", "C", "C", "C", "C", "C", "C", "Si", "Si", "Si", "Si", "Si", "Si", "C", "C", "C", "C", "C", "C", "Si", "Si", "Si", "Si", "Si", "Si", "C", "C", "C", "C", "C", "C", "Si", "Si", "Si", "Si", "Si", "Si", "C", "C", "C", "C", "C", "C", "Si", "Si", "Si", "Si", "Si", "Si", "C", "C", "C", "C", "C", "C", "Si", "Si", "Si", "Si", "Si", "Si", "C", "C", "C", "C", "C", "C", "Si", "Si", "Si", "Si", "Si", "Si", "C", "C", "C", "C", "C", "C", "Si", "Si", "Si", "Si", "Si", "Si", "In", "In", "Ca", "Ca", "Ca", "Ca", "Ca", "In", "In", "Ca", "Ca", "Ca", "Ca", "In", "In", "Ca", "Ca", "Ca", "Ca"], "cartesian_positions_angstrom": [[-2.531, 1.149, -14.732], [-9.492, 3.931, -14.841], [-2.662, 3.67, -12.249], [-0.069, 1.36, -12.357], [-6.601, 3.684, -12.216], [-4.539, 0.914, -12.045], [-4.611, 2.68, -10.484], [-1.501, 2.661, -10.41], [-3.062, 5.314, -10.411], [-6.157, 5.319, -10.431], [-7.725, 2.665, -10.403], [0.002, 0.032, -10.355], [-3.022, 1.772, -9.796], [-1.493, 4.456, -9.778], [-6.196, 1.772, -9.814], [-7.733, 4.464, -9.776], [-4.608, 4.419, -9.781], [0.002, 1.801, -9.704], [-3.078, 1.778, -7.884], [-6.147, 1.776, -7.894], [-4.614, 4.435, -7.878], [-1.539, 4.439, -7.863], [-7.685, 4.44, -7.865], [-9.226, 1.783, -7.827], [-4.614, 0.888, -7.267], [-3.073, 3.552, -7.255], [-6.152, 3.549, -7.26], [-1.542, 0.886, -7.245], [-7.682, 0.888, -7.247], [-9.227, 3.562, -7.235], [-9.227, 3.557, -5.336], [-1.543, 0.889, -5.342], [-6.15, 3.549, -5.351], [-7.685, 0.889, -5.344], [-3.078, 3.55, -5.348], [-4.613, 0.887, -5.355], [-7.685, 4.44, -4.732], [-9.227, 1.777, -4.734], [-4.614, 4.439, -4.737], [-6.148, 1.776, -4.734], [-1.541, 4.44, -4.731], [-3.079, 1.776, -4.733], [-7.69, 4.44, -2.836], [-9.227, 1.776, -2.836], [-4.614, 4.44, -2.836], [-6.152, 1.776, -2.836], [-1.538, 4.44, -2.836], [-3.076, 1.776, -2.836], [-6.152, 5.327, -2.205], [-7.69, 2.664, -2.205], [-3.076, 5.327, -2.205], [-4.614, 2.664, -2.205], [0.0, 0.0, -2.205], [-1.538, 2.664, -2.205], [-6.152, 5.327, -0.312], [-7.69, 2.664, -0.312], [-3.076, 5.327, -0.312], [-4.614, 2.664, -0.312], [0.0, 0.0, -0.312], [-1.538, 2.664, -0.312], [-7.69, 4.44, 0.312], [-9.227, 1.776, 0.312], [-4.614, 4.44, 0.312], [-6.152, 1.776, 0.312], [-1.538, 4.44, 0.312], [-3.076, 1.776, 0.312], [-7.69, 4.44, 2.199], [-9.227, 1.776, 2.199], [-4.614, 4.44, 2.199], [-6.152, 1.776, 2.199], [-1.538, 4.44, 2.199], [-3.076, 1.776, 2.199], [-9.227, 3.552, 2.83], [-1.538, 0.888, 2.83], [-6.152, 3.552, 2.83], [-7.69, 0.888, 2.83], [-3.076, 3.552, 2.83], [-4.614, 0.888, 2.83], [-9.225, 3.548, 4.733], [-1.541, 0.887, 4.733], [-6.155, 3.551, 4.733], [-7.687, 0.891, 4.732], [-3.074, 3.554, 4.733], [-4.611, 0.884, 4.733], [-7.692, 4.447, 5.346], [-9.232, 1.769, 5.345], [-4.618, 4.433, 5.346], [-6.143, 1.775, 5.346], [-1.53, 4.438, 5.346], [-3.078, 1.783, 5.346], [-7.692, 4.451, 7.245], [-6.137, 1.774, 7.245], [-0.008, 1.767, 7.244], [-4.62, 4.431, 7.247], [-1.524, 4.437, 7.246], [-3.078, 1.786, 7.247], [-7.689, 2.663, 7.815], [-3.074, 5.327, 7.82], [-6.151, 5.328, 7.875], [-1.536, 2.664, 7.877], [-4.611, 2.664, 7.904], [-9.226, 5.328, 7.902], [-7.687, 2.663, 9.658], [-3.071, 5.327, 9.667], [-6.15, 5.326, 9.793], [-1.533, 2.664, 9.796], [-9.224, 5.327, 9.881], [-4.611, 2.663, 9.883], [-6.226, 1.774, 10.411], [-4.575, 4.506, 10.413], [-3.031, 1.712, 10.413], [-9.186, 1.839, 10.416], [-7.65, 4.373, 10.414], [-1.606, 4.438, 10.418], [-7.684, 2.666, 12.745], [-3.056, 5.33, 12.768], [-4.602, 2.664, 12.731], [-9.21, 5.331, 12.775], [-6.072, 5.331, 14.368], [-1.567, 2.668, 14.428], [-7.635, 2.666, 16.084], [-4.589, 2.674, 15.993], [0.032, 5.33, 16.036], [-3.066, 5.336, 16.377], [-6.417, 5.326, 18.024], [-1.243, 2.67, 18.077], [-4.604, 2.654, 19.292], [-7.649, 2.674, 19.758], [-2.942, 5.326, 19.732], [-9.156, 5.337, 20.322], [-5.433, 5.282, 21.796], [-2.069, 2.697, 21.599], [-7.838, 2.633, 22.832]]}}], "notes_on_the_results": {"notes": ["the search could add or remove atoms at the chemical potentials given, as if from a reservoir, and the interface energy includes what that gained; had the two crystals been their only source, with pure elements left over, the same cells would give 1.47 J/m², or less if those elements reacted in turn"]}, "run_times": ["structure search with the learned potential PET-MAD, 2 runs (133 to 169 atoms): 724 to 1,024 s each on 16 vCPUs (AMD EPYC).", "r²SCAN relaxation in our DFT code, 2 runs (133 to 169 atoms): 200 to 488 s each on 16 vCPUs (AMD EPYC, Intel Xeon).", "r²SCAN single point in our DFT code (169 atoms): 221 s on 16 vCPUs (AMD EPYC).", "r²SCAN single point in our DFT code (133 atoms): 116 s on 16 vCPUs (AMD EPYC)."]}